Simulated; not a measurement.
{"formula": "Mg2AgSn2", "space_group": "Cmmm", "property": "Bader charges", "method": {"name": "r²SCAN, with Bader's analysis of the density", "program": "our DFT code", "known_error": "In our tests on over 100 crystals, our DFT code's and VASP's mean charges of an element differed by 0.01 e in the median, and by about 0.3 e at most, in perchlorates, where our DFT code's match a calculation with all the electrons."}, "notes": ["A Bader charge is not an oxidation state: in a salt it's usually smaller, and in an alloy it also counts how the atoms share the space.", "Our own script averages the atoms' charges, and gives any maximum of the density on a bond between two like atoms of a non-metal or metalloid to those atoms.", "Electrons between the atoms, as in an electride, count as an atom's unless the density has a maximum there.", "The values leave out spin–orbit coupling.", "The remaining notes are on the crystal's structure and ground state.", "r²SCAN puts grey tin, the reference for Sn, about 0.1 eV per atom too far below white tin, the metal (against the real difference in Mehl et al., arXiv:2010.07168). So a metal's formation energy can be about 0.1 eV too high for each Sn atom, as our fit to measured intermetallics also finds, with a wide scatter. That changes its energy above the hull only where elemental Sn is a competing phase."], "structure": {"cell": {"a": 3.307, "b": 21.023, "c": 3.21}, "sites": [["Mg", "4i", 0, 0.0808, 0], ["Ag", "2c", 0.5, 0, 0.5], ["Sn", "4j", 0, 0.3161, 0.5]], "relaxed_in": "r²SCAN", "starting_structure": "a calculated one from the Alexandria database"}, "values": {"mean_charges_e": {"Mg": 1.52, "Ag": -1.81, "Sn": -0.61}, "mean_basin_volumes_Å3": {"Mg": 6.9, "Ag": 32.4, "Sn": 32.6}}, "ground_state": {"method": "r²SCAN", "program": "our DFT code", "energy_above_hull_meV_per_atom": 95, "magnetic_order": "none"}, "run_times": {"this_property": ["Our DFT code, r²SCAN single point with Bader charges (5 atoms, 832 k-points): 19 s on 4 vCPUs (AMD EPYC)."]}}